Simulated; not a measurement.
{"fragment": "HF", "formula": "HF", "covered_by": "O*, 10 in the cell, or 9.8 a nm²", "face": "Ru(0001)", "about": "Part of a network of reactions for the thermal atomic layer deposition of Ru on itself. The slab was cut from the crystal at rev-vdW-DF2's lattice (a = 2.711, c = 4.276 Å), and is 6.4 Å thick, with its lowest 50% of atoms held. In rev-vdW-DF2's tests of this slab with Cl, CO and an adatom, a finer k-mesh than the energies' moved an energy of adsorption by up to 0.01 eV (0.5%), a wider cell (where the site was the same) by 0.01 eV (0.6%), and more held layers by 0.07 eV (3.3%), where the percentages are of those energies' mean size.", "method": "Plane-wave PAW DFT in our DFT code. rev-vdW-DF2 made the structures and vibrations, from starts that learned potentials proposed, and r²SCAN+rVV10, optB88-vdW and RPBE are single points on those structures. optB88-vdW is close kin to rev-vdW-DF2, so their agreement shows little. RPBE has no dispersion, so it binds large fragments too weakly, to the slab and to each other. A star marks what is adsorbed. Energies are electronic, with no zero-point energy unless they say so. PET-MAD ran with D3 dispersion. The slab is Ru64, with its lowest 32 atoms held, in a cell of 1.02 nm² by 22.5 Å, with a dipole correction. Its k-mesh is 2×2 shifted for structures and 3×3 shifted for energies, which are extrapolated from a Gaussian smearing of 0.2 eV. Each energy had a search for lower electronic states. rev-vdW-DF2's also tested for a magnet, and the other methods have spin only where it found one. In a bond or a structure the slab's atoms are marked (s) and the layer's (l), and z is from the slab's highest atom under the layer alone. Atoms count as bonded within 1.22 times the sum of their covalent radii plus 0.1 Å, and hollows of different stacking aren't told apart. Wavenumbers are with the slab held still, so by the reduced mass the stretch of a bond to one of its atoms is too low, by up to about half where that atom is much the lighter. The layer is held still too, so the stretch of a heavy atom's bond to one of its light atoms can be several times too low. The layer's copies are spectators, and whatever the equation names is added to them. Every structure has that same count, which stay whole on the slab but are arranged anew, and its energy is taken against the layer alone, as its own search arranged it, which needn't be the lowest way. What is added can squeeze the spectators into the rest of a small cell, which can cost more than on a wide face at this coverage. Only a metal atom that is added, bare or in a complex, may bond to spectators, and not if one of its ligands is their like. Any other bond to one counts as another species, and so as another step. Whether such a layer would form, or last at a process's temperature, isn't tested here.", "the_layer_alone_in_rev-vdW-DF2": {"copies_by_their_bonds": {"O to 3 Ru": 10}}, "known_errors": ["Against 9 binding energies of H, O and small molecules on Ru, Rh and Ir, derived from measurements, the mean absolute error was 0.33 eV (29% of the mean size) in rev-vdW-DF2, 0.49 (43%) in r²SCAN+rVV10, 0.33 (29%) in optB88-vdW and 0.29 (25%) in RPBE. In rev-vdW-DF2, all of them were too strong. RPBE's error is mostly that of NH₃ and two alkanes, which it binds too weakly or not at all. In rev-vdW-DF2, 7 differences between them of over 0.2 eV (0.61 on average) were 25% off, and 100% had the right sign. So rev-vdW-DF2 missed our pass mark (0.2 eV and 25%, with differences under 50% off and 85% right in sign). Trends between faces are barely tested. No measured case had a halogen, a precursor or a large ligand, or was on Mo or a compound.", "That check is of clean faces. Among spectators only two values were checked, water's binding among O on Ru and CO's barrier to burning among O on Rh (with 0.44 of a layer, against the measured 0.5), and the mean absolute error was 0.18 eV (20% of the mean size) in rev-vdW-DF2, 0.33 (37%) in r²SCAN+rVV10, 0.18 (21%) in optB88-vdW and 0.27 (30%) in RPBE. These are too few for a pass.", "A lower arrangement may exist. A fragment that is no step's reactant has seldom had such a start.", "Of 161 random states and tops on covered faces, a search twice as long from another seed found one lower by over 0.1 eV for 29 (18%), by 1.12 eV at most, and only a higher one for 25. It found one for 1 of the 2 that had none.", "In 14 random cases with no spin in the narrower cells, VASP's r²SCAN+rVV10 gave the saddles' heights over their two ends within 0.008 eV of this program's on average (1.0% of their mean size), and 0.04 eV at worst."], "search": "The learned potential PET-MAD relaxed 56 starts, and then 32 changes to the lowest. Another learned potential relaxed the lowest again. DFT relaxed 4 of the proposed structures.", "reaction": "HF(g) → HF*", "its_energy_eV": {"covered": {"rev-vdW-DF2": -0.46, "r²SCAN+rVV10": -0.69, "optB88-vdW": -0.48, "RPBE": 0.0, "range": "0.69 eV, 169% of their mean size (0.23 eV without RPBE)", "signs": "too near zero to tell"}, "clean": {"rev-vdW-DF2": -0.22, "r²SCAN+rVV10": -0.33, "optB88-vdW": -0.23, "RPBE": 0.04}}, "rise_from_the_clean_face_eV": {"rev-vdW-DF2": -0.24, "r²SCAN+rVV10": -0.36, "optB88-vdW": -0.25, "RPBE": -0.04, "range": "0.32 eV, 144% of their mean size (0.12 eV without RPBE)", "signs": "agree"}, "in_rev-vdW-DF2": {"bonded": "F to 1 Ru", "bonded_on_the_clean_face": "no bond to the slab", "bonds_to_the_slab_Å": {"F1–Ru(s)": [2.37]}, "own_bonds_Å": {"F1–H2": 0.97}, "bader_charge_e": 0.01, "bader_charges_e": {"F1": -0.7, "H2": 0.71}, "work_function_eV": {"the_layer_alone": 6.38, "with_it": 6.22}, "wavenumbers_cm-1": "123 147 186 634 820 3172", "to_the_nearest_spectators_Å": ["H2–O(l) 1.76", "F1–O(l) 2.99", "F1–O(l) 3.01"], "structure_Å": "F1 0.00 0.00 2.18; H2 0.00 -0.97 2.19; Ru(s) 0.01 0.50 -0.14; O(l) 0.01 -2.52 1.37; O(l) 2.62 -0.99 1.12; O(l) -2.60 -1.12 1.15"}, "notes": ["HF* is bound differently on the clean face (no bond to the slab), so the two faces' values are of unlike states."], "run_times": ["a search for a fragment's layers with the learned potential PET-MAD (82 atoms): 707 s on 16 vCPUs (AMD EPYC).", "anneals by molecular dynamics, and relaxations with a learned potential, and not DFT (74 atoms): 107 s on one shared H100.", "relaxations with a learned potential, and not DFT, 2 runs (74 to 76 atoms): 1 to 2 s each on one shared H100.", "rev-vdW-DF2 relaxation of a slab in our DFT code, 8 runs (74 to 76 atoms): 36 to 226 s each on 16 vCPUs (AMD EPYC, Intel Xeon).", "rev-vdW-DF2 single point on a slab in our DFT code, with a search for lower electronic states, 3 runs (74 to 76 atoms): 18 to 223 s each on 16 vCPUs (AMD EPYC).", "a search for a fragment's poses with the learned potential PET-MAD (66 atoms): 107 s on 16 vCPUs (AMD EPYC).", "a search for a fragment's poses among spectators with the learned potential PET-MAD (76 atoms): 223 s on 16 vCPUs (AMD EPYC).", "r²SCAN+rVV10 single point on a slab in our DFT code, with a search for lower electronic states, 2 runs (74 to 76 atoms): 125 to 312 s each on 16 vCPUs (AMD EPYC, Intel Xeon).", "optB88-vdW single point on a slab in our DFT code, with a search for lower electronic states, 2 runs (74 to 76 atoms): 40 to 50 s each on 16 vCPUs (AMD EPYC).", "RPBE single point on a slab in our DFT code, with a search for lower electronic states, 2 runs (74 to 76 atoms): 33 to 43 s each on 16 vCPUs (AMD EPYC).", "rev-vdW-DF2 force constants of an adsorbate by finite differences in our DFT code (76 atoms): 149 s on 16 vCPUs (AMD EPYC)."]}